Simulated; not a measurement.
{"series": "Permittivity and gap: perovskite SrTiO₃ with n times 1 Ba for Sr, with its cations in a quasi-random order, as a (001) film at +2% biaxial strain", "what_changes": "the share", "about": "These values are gathered from the members' own records, and the series may have further members that aren't given here. A pair of members is compared in the methods that have both. The methods disagree on it if two put it in opposite orders, each by more than any stated margin, and it's otherwise too close to tell if one is within that margin. Signs are counted likewise. A percentage is null where the mean size is within the margin. Agreement between methods doesn't show that they're right.", "quantities": [{"quantity": "1000 over the static permittivity normal to the film", "methods_and_checks": [{"for": ["n = 0"], "about": "DFT in VASP at 0 K, in small ordered cells, from structures that the learned potential PET-MAD proposed. Each functional has its own relaxations. A ferroelectric cell's permittivity is that of one frozen domain. So a dopant or strain that makes it more polar can lower it here, and yet raise it at room temperature, by bringing the Curie point nearer. No such permittivity has a check against measurements. Of the checks against measurements that bear on such cells, r²SCAN+rVV10 passed 2 and missed 3, as the members' records say. Undoped SrTiO₃ is slightly ferroelectric here in r²SCAN+rVV10 and PBEsol, but not in the LDA, so a change that undoes this can raise its permittivity. The real crystal isn't polar even when cold, because of its ions' quantum motion, which is left out here."}, {"for": ["n = 1 in 4 formula units, Sr₃BaTi₄O₁₂", "n = 4 in 8 formula units, Sr₄Ba₄Ti₈O₂₄"], "about": "DFT in VASP at 0 K, in small ordered cells, from structures that the learned potential PET-MAD proposed. Each functional has its own relaxations. A ferroelectric cell's permittivity is that of one frozen domain. So a dopant or strain that makes it more polar can lower it here, and yet raise it at room temperature, by bringing the Curie point nearer. No such permittivity has a check against measurements. Of the checks against measurements that bear on such cells, r²SCAN+rVV10 passed 2 and missed 4, as the members' records say. It missed the check of changes with doping and alloying. A doped cell is one arrangement in one shape of cell, either of which can decide the sign of a change. Undoped SrTiO₃ is slightly ferroelectric here in r²SCAN+rVV10 and PBEsol, but not in the LDA, so a change that undoes this can raise its permittivity. The real crystal isn't polar even when cold, because of its ions' quantum motion, which is left out here."}], "members": [{"member": "n = 0", "note": "By formal charges, its ions' shifts give a polarisation in µC/cm² of 24.1 in r²SCAN+rVV10, 26.2 in PBEsol and 22.6 in the LDA. Its own record lists a doubt.", "r²SCAN+rVV10": 10.3, "PBEsol": 9.5, "LDA": 11.1}, {"member": "n = 1 in 4 formula units, Sr₃BaTi₄O₁₂", "note": "By formal charges, its ions' shifts give a polarisation in µC/cm² of 25.8 in r²SCAN+rVV10, 27.5 in PBEsol and 24.4 in the LDA. Its own record lists a doubt.", "r²SCAN+rVV10": 10.0, "PBEsol": 9.6, "LDA": 11.2}, {"member": "n = 4 in 8 formula units, Sr₄Ba₄Ti₈O₂₄", "note": "As the cell repeats, its added Ba atoms form an endless network of sites under 4 Å apart. By formal charges, its ions' shifts give a polarisation in µC/cm² of 26.9 in r²SCAN+rVV10, 27.9 in PBEsol and 24.8 in the LDA. Its own record lists a doubt.", "r²SCAN+rVV10": 9.3, "PBEsol": 9.0, "LDA": 10.5}], "agreement": {"margin": 0.3, "all methods": {"on_each_member's_sign": {"agree": 3, "disagree": 0}, "on_each_pair's_order": {"agree": 2, "disagree": 0, "too_close_to_tell": 1}}, "PBEsol against r²SCAN+rVV10": {"on_each_member's_sign": {"agree": 3, "disagree": 0}, "on_each_pair's_order": {"agree": 2, "disagree": 0, "too_close_to_tell": 1}, "mean_difference": -0.5, "mean_absolute_difference_as_percent_of_the_mean_size": 5.1, "mean_absolute_difference_in_changes_between_members_as_percent_of_their_mean_size": 50.0}, "LDA against r²SCAN+rVV10": {"on_each_member's_sign": {"agree": 3, "disagree": 0}, "on_each_pair's_order": {"agree": 2, "disagree": 0, "too_close_to_tell": 1}, "mean_difference": 1.07, "mean_absolute_difference_as_percent_of_the_mean_size": 10.8, "mean_absolute_difference_in_changes_between_members_as_percent_of_their_mean_size": 40.0}}}, {"quantity": "1000 over the mean static permittivity", "methods_and_checks": [{"for": ["n = 0"], "about": "DFT in VASP at 0 K, in small ordered cells, from structures that the learned potential PET-MAD proposed. Each functional has its own relaxations. A ferroelectric cell's permittivity is that of one frozen domain. So a dopant or strain that makes it more polar can lower it here, and yet raise it at room temperature, by bringing the Curie point nearer. No such permittivity has a check against measurements. Of the checks against measurements that bear on such cells, r²SCAN+rVV10 passed 2 and missed 3, as the members' records say. Undoped SrTiO₃ is slightly ferroelectric here in r²SCAN+rVV10 and PBEsol, but not in the LDA, so a change that undoes this can raise its permittivity. The real crystal isn't polar even when cold, because of its ions' quantum motion, which is left out here."}, {"for": ["n = 1 in 4 formula units, Sr₃BaTi₄O₁₂", "n = 4 in 8 formula units, Sr₄Ba₄Ti₈O₂₄"], "about": "DFT in VASP at 0 K, in small ordered cells, from structures that the learned potential PET-MAD proposed. Each functional has its own relaxations. A ferroelectric cell's permittivity is that of one frozen domain. So a dopant or strain that makes it more polar can lower it here, and yet raise it at room temperature, by bringing the Curie point nearer. No such permittivity has a check against measurements. Of the checks against measurements that bear on such cells, r²SCAN+rVV10 passed 2 and missed 4, as the members' records say. It missed the check of changes with doping and alloying. A doped cell is one arrangement in one shape of cell, either of which can decide the sign of a change. Undoped SrTiO₃ is slightly ferroelectric here in r²SCAN+rVV10 and PBEsol, but not in the LDA, so a change that undoes this can raise its permittivity. The real crystal isn't polar even when cold, because of its ions' quantum motion, which is left out here."}], "members": [{"member": "n = 0", "note": "By formal charges, its ions' shifts give a polarisation in µC/cm² of 24.1 in r²SCAN+rVV10, 26.2 in PBEsol and 22.6 in the LDA. Its own record lists a doubt.", "r²SCAN+rVV10": 13.0, "PBEsol": 12.8, "LDA": 11.7}, {"member": "n = 1 in 4 formula units, Sr₃BaTi₄O₁₂", "note": "By formal charges, its ions' shifts give a polarisation in µC/cm² of 25.8 in r²SCAN+rVV10, 27.5 in PBEsol and 24.4 in the LDA. Its own record lists a doubt.", "r²SCAN+rVV10": 14.7, "PBEsol": 14.1, "LDA": 13.7}, {"member": "n = 4 in 8 formula units, Sr₄Ba₄Ti₈O₂₄", "note": "As the cell repeats, its added Ba atoms form an endless network of sites under 4 Å apart. By formal charges, its ions' shifts give a polarisation in µC/cm² of 26.9 in r²SCAN+rVV10, 27.9 in PBEsol and 24.8 in the LDA. Its own record lists a doubt.", "r²SCAN+rVV10": 15.9, "PBEsol": 15.0, "LDA": 14.9}], "agreement": {"margin": 0.4, "all methods": {"on_each_member's_sign": {"agree": 3, "disagree": 0}, "on_each_pair's_order": {"agree": 3, "disagree": 0}}, "PBEsol against r²SCAN+rVV10": {"on_each_member's_sign": {"agree": 3, "disagree": 0}, "on_each_pair's_order": {"agree": 3, "disagree": 0}, "mean_difference": -0.567, "mean_absolute_difference_as_percent_of_the_mean_size": 3.9, "mean_absolute_difference_in_changes_between_members_as_percent_of_their_mean_size": 24.1}, "LDA against r²SCAN+rVV10": {"on_each_member's_sign": {"agree": 3, "disagree": 0}, "on_each_pair's_order": {"agree": 3, "disagree": 0}, "mean_difference": -1.1, "mean_absolute_difference_as_percent_of_the_mean_size": 7.6, "mean_absolute_difference_in_changes_between_members_as_percent_of_their_mean_size": 10.3}}}, {"quantity": "the permittivity between fields of ±1 MV/cm normal to the film", "methods_and_checks": [{"for": ["n = 0"], "about": "DFT in VASP at 0 K, in small ordered cells, from structures that the learned potential PET-MAD proposed. Each functional has its own relaxations. Of the checks against measurements that bear on such cells, r²SCAN+rVV10 passed none and missed 1, as the members' records say."}, {"for": ["n = 1 in 4 formula units, Sr₃BaTi₄O₁₂", "n = 4 in 8 formula units, Sr₄Ba₄Ti₈O₂₄"], "about": "DFT in VASP at 0 K, in small ordered cells, from structures that the learned potential PET-MAD proposed. Each functional has its own relaxations. Of the checks against measurements that bear on such cells, r²SCAN+rVV10 passed none and missed 1, as the members' records say. A doped cell is one arrangement in one shape of cell, either of which can decide the sign of a change."}], "members": [{"member": "n = 0", "note": "Its own record lists a doubt.", "r²SCAN+rVV10": 90.6, "PBEsol": 98.7, "LDA": 86.1}, {"member": "n = 1 in 4 formula units, Sr₃BaTi₄O₁₂", "note": "Its own record lists a doubt.", "r²SCAN+rVV10": 92.6, "PBEsol": 96.8, "LDA": 85.8}, {"member": "n = 4 in 8 formula units, Sr₄Ba₄Ti₈O₂₄", "note": "As the cell repeats, its added Ba atoms form an endless network of sites under 4 Å apart. Its own record lists a doubt.", "r²SCAN+rVV10": 99.1, "PBEsol": 102.0, "LDA": 88.9}], "agreement": {"margin": 2.7, "all methods": {"on_each_member's_sign": {"agree": 3, "disagree": 0}, "on_each_pair's_order": {"agree": 2, "disagree": 0, "too_close_to_tell": 1}}, "PBEsol against r²SCAN+rVV10": {"on_each_member's_sign": {"agree": 3, "disagree": 0}, "on_each_pair's_order": {"agree": 2, "disagree": 0, "too_close_to_tell": 1}, "mean_difference": 5.07, "mean_absolute_difference_as_percent_of_the_mean_size": 5.4, "mean_absolute_difference_in_changes_between_members_as_percent_of_their_mean_size": 61.2}, "LDA against r²SCAN+rVV10": {"on_each_member's_sign": {"agree": 3, "disagree": 0}, "on_each_pair's_order": {"agree": 2, "disagree": 0, "too_close_to_tell": 1}, "mean_difference": -7.17, "mean_absolute_difference_as_percent_of_the_mean_size": 7.6, "mean_absolute_difference_in_changes_between_members_as_percent_of_their_mean_size": 67.1}}}, {"quantity": "the gap, in eV", "methods_and_checks": [{"for": ["n = 0"], "about": "DFT in VASP at 0 K, in small ordered cells, from structures that the learned potential PET-MAD proposed. Each functional has its own relaxations, but for the hybrids and any G₀W₀, which are on the r²SCAN+rVV10 structures. Of the checks against measurements that bear on such cells, HSE06 passed 1 and missed none, as the members' records say."}, {"for": ["n = 1 in 4 formula units, Sr₃BaTi₄O₁₂", "n = 4 in 8 formula units, Sr₄Ba₄Ti₈O₂₄"], "about": "DFT in VASP at 0 K, in small ordered cells, from structures that the learned potential PET-MAD proposed. Each functional has its own relaxations, but for the hybrids and any G₀W₀, which are on the r²SCAN+rVV10 structures. Of the checks against measurements that bear on such cells, HSE06 passed 1 and missed none, as the members' records say. A doped cell is one arrangement in one shape of cell, either of which can decide the sign of a change."}], "members": [{"member": "n = 0", "note": "Its own record lists a doubt.", "r²SCAN+rVV10": 2.64, "PBEsol": 2.3, "LDA": 2.22, "HSE06": 3.78, "dielectric-dependent hybrid": 3.81}, {"member": "n = 1 in 4 formula units, Sr₃BaTi₄O₁₂", "note": "Its own record lists a doubt.", "r²SCAN+rVV10": 2.55, "PBEsol": 2.19, "LDA": 2.11, "HSE06": 3.68, "dielectric-dependent hybrid": 3.71}, {"member": "n = 4 in 8 formula units, Sr₄Ba₄Ti₈O₂₄", "note": "As the cell repeats, its added Ba atoms form an endless network of sites under 4 Å apart. Its own record lists a doubt.", "r²SCAN+rVV10": 2.61, "PBEsol": 2.21, "LDA": 2.11, "HSE06": 3.73, "dielectric-dependent hybrid": 3.78}], "agreement": {"margin": 0.02, "all methods": {"on_each_member's_sign": {"agree": 3, "disagree": 0}, "on_each_pair's_order": {"agree": 2, "disagree": 0, "too_close_to_tell": 1}}, "PBEsol against r²SCAN+rVV10": {"on_each_member's_sign": {"agree": 3, "disagree": 0}, "on_each_pair's_order": {"agree": 2, "disagree": 0, "too_close_to_tell": 1}, "mean_difference": -0.367, "mean_absolute_difference_as_percent_of_the_mean_size": 14.1, "mean_absolute_difference_in_changes_between_members_as_percent_of_their_mean_size": 66.7}, "LDA against r²SCAN+rVV10": {"on_each_member's_sign": {"agree": 3, "disagree": 0}, "on_each_pair's_order": {"agree": 2, "disagree": 0, "too_close_to_tell": 1}, "mean_difference": -0.453, "mean_absolute_difference_as_percent_of_the_mean_size": 17.4, "mean_absolute_difference_in_changes_between_members_as_percent_of_their_mean_size": 88.9}, "HSE06 against r²SCAN+rVV10": {"on_each_member's_sign": {"agree": 3, "disagree": 0}, "on_each_pair's_order": {"agree": 3, "disagree": 0}, "mean_difference": 1.13, "mean_absolute_difference_as_percent_of_the_mean_size": 43.5, "mean_absolute_difference_in_changes_between_members_as_percent_of_their_mean_size": 22.2}, "dielectric-dependent hybrid against r²SCAN+rVV10": {"on_each_member's_sign": {"agree": 3, "disagree": 0}, "on_each_pair's_order": {"agree": 3, "disagree": 0}, "mean_difference": 1.17, "mean_absolute_difference_as_percent_of_the_mean_size": 44.9, "mean_absolute_difference_in_changes_between_members_as_percent_of_their_mean_size": 11.1}}}]}